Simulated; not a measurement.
{"material": "P-31m Ta₂N(11-2-1) on Fm-3m TbAs(100)", "family": "joints between two conductors", "design": {"substrate": "TbAs", "film": "Ta2N", "fit": 1}, "method": "One abrupt interface between two stoichiometric slabs in vacuum, at 0 K, with the film strained to the substrate. Indices are on the axes of each space group's standard setting. Each crystal was relaxed beforehand in r²SCAN+rVV10 in VASP. The learned potential PET-MAD ranked its faces and endings, and with D3 chose the arrangement, and but for magnetic metals and some other magnets set the film's thinning and inner displacements and each slab's far face, which DFT holds as they are. r²SCAN+rVV10 in our DFT code (PAW, 480 eV, dipole correction) relaxed up to 6 Å on each side of the interface, and the same atoms of each slab alone, for up to three pairs of endings. The values are those of the pair with the highest work of separation less the cost of its two cuts, which is the potential's less what the bare slabs gain in DFT.", "check_against_measurements": {"summary": "The works were compared with published values for 30 pairs. The 6 pairs of solid elements, whose values rest on estimated surface energies, were 0.27 J/m² off (root mean square), but the 24 of a metal on a carbide, nitride or boride, mostly measured as liquid drops and then raised by 28% (the median by which the solid metals' calculated surface energies exceed their liquids' measured surface tensions), were 1.3 J/m² too high on average, and their differences hardly beat predicting none (1.15 against 1.26 J/m²). The work functions of 41 faces, nearly all of elements, were 0.31 eV off, and 0.11 eV too low on average. Works between other compounds, and the distance, are unchecked. About a fifth of the library was added after this comparison: most of its magnets, ordered alloys and semimetals, every crystal of over 24 atoms, and those with Pr, Nd or a noble gas.", "properties": {"work of separation": {"bar": "missed, with an error in a change of 1.18 J/m², against a bar of 0.45 and 1.44 for predicting no change", "least_change_taken_as_resolved": "1.45 J/m²"}, "contact potential": {"bar": "missed, with an error in a change of 0.41 eV, against a bar of 0.30 and 0.82 for predicting no change", "least_change_taken_as_resolved": "0.45 eV"}}}, "known_limit": "Where our DFT code holds a lanthanide's 4f shell in the core, it uses pslibrary's PAW files with an added f projector. That projector was set by agreement with VASP, so a repeat in VASP isn't wholly independent.", "warnings": ["The 4f electrons of Tb are held in the core, as for a trivalent atom, by pslibrary's PAW files with an added f projector that was set by agreement with VASP.", "Nothing tests how far the two crystals would react in time, or whether this interface could be grown. Other faces, endings or oxygen contents can give very different values."], "caution": "Some of these results are doubtful; see the notes after them.", "substrate": {"formula": "TbAs", "space_group": "Fm-3m", "lattice_lengths_A": [5.824, 5.824, 5.824], "face": "(100)", "cells_in_the_ending": 1, "outer_planes_before_relaxing": "TbAs, TbAs at 2.9 Å", "on_the_relaxed_bare_face": "each element's outermost atom lies at a depth of 0.0 Å for As and 0.1 Å for Tb", "bare_work_function_eV": 3.99}, "film": {"formula": "Ta2N", "space_group": "P-31m", "lattice_lengths_A": [5.279, 5.279, 4.923], "face": "(11-2-1)", "cells_in_the_ending": 1, "outer_planes_before_relaxing": "Ta₃N₂, Ta₃ at 0.4 Å, N at 1.3 Å, Ta₃N₂ at 2.4 Å", "on_the_relaxed_bare_face": "each element's outermost atom lies at a depth of 0.0 Å for N and 0.2 Å for Ta", "note": "The lattice lengths are the unstrained crystal's, and the bare levels the strained film's.", "bare_work_function_eV": 4.33}, "fit": "3 cells of Ta₂N(11-2-1) on 9 of TbAs(100), with [1-100] along [01-3], in 152.6 Å² and 207 atoms; the film is strained by +2.7% and −3.0% in the plane and +0.4% along its normal", "values": {"work_of_separation_J_per_m2": 2.01, "shortest_distance_across_A": 2.47, "contact_potential_eV": 0.34}, "standard_errors": {"contact_potential_eV": 0.08}, "definitions": {"work_of_separation_J_per_m2": "The energy to part the interface into two relaxed slabs, with the film still strained.", "shortest_distance_across_A": "The shortest distance between an atom of the substrate and one of the film.", "contact_potential_eV": "The film's work function less the substrate's, on the bare faces that join.", "standard_errors": "Rough allowances for tied endings, a field in a slab, charge in r²SCAN's bands or a semimetal's gap on the k-mesh. They aren't statistical, and leave out the method's own error."}, "search": ["the learned potential PET-MAD, with D3's dispersion, relaxed 32 placings of 2 pairs of endings, and has a work of separation of 2.23 J/m² for this one", "TbAs ends, before relaxing and in one cell of its face, in TbAs, TbAs at 2.9 Å", "Ta₂N ends, before relaxing and in one cell of its face, in Ta₃N₂, Ta₃ at 0.4 Å, N at 1.3 Å, Ta₃N₂ at 2.4 Å", "the potential has no spin, and was given Y in place of Tb"], "other_endings": ["in the same DFT with Ta₂N ending in N, Ta₃N₂ at 1.1 Å, Ta₃ at 1.3 Å, N at 2.3 Å, which ranks 0.34 J/m² behind: contact potential +0.22 eV and work of separation 1.68 J/m², with a bare work function of 4.20 eV for Ta₂N and N–Tb nearest across (its joined cell's furthest atom, of As, moved 0.51 Å)"], "bonding": "shortest distance across 2.47 Å (N–Tb, the film's atom first); contacts within 1.17 times their covalent radii and 0.7 Å of both atoms' shortest: N–Tb 1.3 per nm² at 2.47–2.50 Å, Ta–As 15.1 per nm² at 2.66–3.33 Å, Ta–Tb 10.5 per nm² at 3.11–3.53 Å", "structure": {"cell_A": [[4.118, 8.236, 0.0], [-16.473, 4.118, 0.0], [0.0, 0.0, 35.84]], "symbols": "Tb As Tb As Tb As Tb As Tb As Tb As Tb As Tb As Tb As Tb As Tb As Tb As Tb As Tb As Tb As Tb As Tb As Tb As Tb As Tb As Tb As Tb As Tb As Tb As Tb As Tb As Tb As Tb As Tb As Tb As Tb As Tb As Tb As Tb As Tb As Tb As N Ta Ta Ta N N Ta Ta Ta N Ta Ta Ta N N Ta Ta Ta N Ta Ta Ta N N Ta Ta Ta N Ta Ta Ta N N Ta Ta Ta N Ta Ta Ta N N Ta Ta Ta N Ta Ta Ta N N Ta Ta Ta N Ta Ta Ta N N Ta Ta Ta N Ta Ta Ta N N Ta Ta Ta N Ta Ta Ta N N Ta Ta Ta N Ta Ta Ta N N Ta Ta Ta N Ta Ta Ta N N Ta Ta Ta N Ta Ta Ta N N Ta Ta Ta N Ta Ta Ta N N Ta Ta Ta N Ta Ta Ta N N Ta Ta Ta N Ta Ta Ta N N Ta Ta Ta", "substrate_atoms": 72, "positions_from_the_learned_potential_A": [[-10.3, 6.18, 7.24], [-12.36, 4.12, 7.1], [-12.36, 4.12, 10.03], [-10.3, 6.18, 10.06], [-10.27, 6.21, 12.94], [-12.34, 8.26, 12.87], [-12.25, 4.17, 15.85], [-10.14, 6.26, 15.91], [-10.3, 10.3, 7.24], [-12.36, 8.24, 7.1], [-12.36, 8.24, 10.03], [-10.3, 10.3, 10.06], [-10.29, 10.34, 12.94], [0.01, 0.04, 12.94], [-12.28, 8.21, 15.64], [-10.38, 10.5, 16.19], [-6.18, 6.18, 7.24], [-8.24, 4.12, 7.1], [-8.24, 4.12, 10.03], [-6.18, 6.18, 10.06], [-6.19, 6.18, 12.94], [-8.23, 8.27, 12.91], [-8.16, 4.02, 15.66], [-6.31, 6.3, 16.19], [-6.18, 10.3, 7.24], [-8.24, 8.24, 7.1], [-8.24, 8.24, 10.03], [-6.18, 10.3, 10.06], [-6.16, 10.29, 12.95], [-12.34, 4.13, 12.99], [-8.34, 8.38, 15.72], [-6.06, 10.25, 15.88], [-2.06, 6.18, 7.24], [-4.12, 4.12, 7.1], [-4.12, 4.12, 10.03], [-2.06, 6.18, 10.06], [-2.06, 6.13, 12.94], [-4.11, 8.2, 12.93], [-4.42, 4.06, 15.85], [-2.03, 6.05, 15.82], [-6.18, 2.06, 7.24], [-4.12, 8.24, 7.1], [-4.12, 8.24, 10.03], [-6.18, 2.06, 10.06], [-6.19, 2.03, 12.89], [-8.23, 4.12, 12.88], [-4.13, 8.07, 15.73], [-6.18, 1.65, 16.59], [-14.42, 6.18, 7.24], [-0.0, 0.0, 7.1], [-0.0, 0.0, 10.03], [-14.42, 6.18, 10.06], [-14.4, 6.17, 12.97], [0.01, 4.09, 12.94], [-0.22, 0.07, 15.77], [-14.39, 6.13, 16.01], [2.06, 6.18, 7.24], [-0.0, 4.12, 7.1], [-0.0, 4.12, 10.03], [2.06, 6.18, 10.06], [2.07, 6.2, 12.92], [-0.03, 8.25, 12.87], [0.06, 4.11, 15.77], [2.1, 6.18, 15.81], [-2.06, 2.06, 7.24], [-0.0, 8.24, 7.1], [-0.0, 8.24, 10.03], [-2.06, 2.06, 10.06], [-2.08, 2.08, 12.95], [-4.16, 4.09, 12.98], [0.09, 8.11, 15.64], [-2.18, 2.24, 16.17], [-8.39, 2.58, 28.74], [0.04, 3.03, 27.92], [-10.88, 5.81, 27.85], [-8.16, 11.21, 27.79], [-15.79, 5.05, 27.97], [-14.43, 7.76, 27.93], [-13.83, 5.67, 27.51], [-12.42, 8.34, 27.63], [-11.07, 11.14, 27.67], [-12.14, 4.72, 26.6], [-10.46, 3.72, 25.7], [-14.56, 7.81, 25.63], [-15.92, 5.09, 25.64], [-12.58, 8.47, 25.49], [-11.21, 11.2, 25.49], [-7.83, 2.24, 25.3], [-13.36, 3.62, 25.29], [-11.98, 6.37, 25.27], [0.65, 2.66, 24.29], [-14.19, 5.83, 23.32], [-11.44, 11.32, 23.32], [-12.82, 8.58, 23.31], [-13.57, 3.72, 23.14], [-12.19, 6.47, 23.13], [-11.59, 4.36, 22.96], [-10.21, 7.11, 22.93], [-8.84, 9.84, 22.93], [-9.94, 3.41, 22.0], [-8.29, 2.48, 21.02], [-12.43, 6.57, 21.0], [-13.83, 3.81, 20.99], [-10.44, 7.23, 20.75], [-9.07, 9.92, 20.77], [-15.3, 6.44, 20.6], [-7.07, 10.57, 20.68], [-9.78, 5.12, 20.7], [-13.67, 5.48, 19.64], [-11.95, 4.51, 18.94], [-9.22, 10.11, 18.64], [-10.75, 7.18, 18.56], [-7.25, 10.72, 18.52], [-10.02, 5.13, 18.57], [-9.4, 3.12, 18.42], [-14.79, 4.34, 18.24], [-13.66, 7.2, 18.34], [-1.53, 3.95, 28.74], [-9.57, 8.52, 27.92], [-4.02, 7.19, 27.85], [-5.41, 4.35, 27.79], [-8.93, 6.42, 27.97], [-7.56, 9.13, 27.93], [-6.96, 7.04, 27.51], [-5.55, 9.72, 27.63], [-8.33, 4.27, 27.67], [-5.28, 6.1, 26.6], [-3.6, 5.09, 25.7], [-7.7, 9.18, 25.63], [-9.06, 6.46, 25.64], [-5.72, 9.85, 25.49], [-8.47, 4.34, 25.49], [-0.97, 3.61, 25.3], [-6.5, 4.99, 25.29], [-5.12, 7.74, 25.27], [-8.96, 8.15, 24.29], [-7.33, 7.2, 23.32], [-8.7, 4.45, 23.32], [-5.95, 9.96, 23.31], [-6.71, 5.1, 23.11], [-5.33, 7.84, 23.1], [-4.72, 5.73, 22.91], [-3.33, 8.48, 22.93], [-6.07, 2.99, 22.93], [-3.08, 4.78, 21.95], [-1.46, 3.8, 21.01], [-5.58, 7.95, 20.96], [-6.94, 5.25, 20.94], [-3.56, 8.61, 20.81], [-6.3, 3.12, 20.76], [-8.44, 7.84, 20.5], [-4.3, 3.76, 20.52], [-2.93, 6.48, 20.61], [-6.8, 6.92, 19.51], [-5.1, 5.97, 18.69], [-6.53, 3.29, 18.65], [-3.68, 8.73, 18.75], [-4.48, 3.89, 18.28], [-3.15, 6.56, 18.47], [-2.41, 4.46, 18.19], [-8.15, 5.9, 18.21], [-6.53, 8.69, 18.23], [-11.14, 9.44, 28.74], [-2.7, 9.89, 27.92], [-1.27, 0.32, 27.85], [1.45, 5.72, 27.79], [-2.06, 7.79, 27.97], [-4.82, 2.27, 27.93], [-0.1, 8.41, 27.51], [-2.81, 2.85, 27.63], [-1.46, 5.65, 27.67], [1.59, 7.47, 26.6], [-13.21, 10.58, 25.7], [-4.96, 2.32, 25.63], [-2.2, 7.84, 25.64], [-2.97, 2.98, 25.49], [-1.6, 5.71, 25.49], [-10.58, 9.1, 25.3], [0.36, 6.37, 25.29], [-2.37, 0.88, 25.27], [-2.09, 9.52, 24.29], [-0.46, 8.57, 23.32], [-1.83, 5.82, 23.32], [-3.21, 3.09, 23.31], [0.16, 6.47, 23.13], [-2.58, 0.98, 23.1], [2.15, 7.11, 22.93], [-0.58, 1.6, 22.92], [0.77, 4.36, 22.97], [-12.67, 10.3, 21.96], [-11.06, 9.3, 20.95], [-2.79, 1.05, 20.94], [-0.05, 6.63, 20.98], [-0.82, 1.72, 20.76], [0.54, 4.45, 20.86], [-1.53, 9.25, 20.59], [2.54, 5.09, 20.67], [3.91, 7.83, 20.52], [0.11, 8.25, 19.56], [1.75, 7.26, 18.56], [0.35, 4.67, 18.84], [-0.96, 1.82, 18.61], [2.35, 5.15, 18.55], [3.76, 7.92, 18.23], [-12.17, 9.9, 18.3], [-1.21, 7.16, 18.3], [-3.88, 1.75, 18.3]], "relaxed_positions_A": [[-10.3, 6.18, 7.24], [-12.36, 4.12, 7.1], [-12.36, 4.12, 10.03], [-10.3, 6.18, 10.06], [-10.27, 6.17, 12.94], [-12.34, 8.22, 12.88], [-12.23, 4.06, 15.87], [-10.13, 6.18, 15.93], [-10.3, 10.3, 7.24], [-12.36, 8.24, 7.1], [-12.36, 8.24, 10.03], [-10.3, 10.3, 10.06], [-10.31, 10.33, 12.92], [0.0, 0.02, 12.94], [-12.24, 8.14, 15.66], [-10.4, 10.46, 16.25], [-6.18, 6.18, 7.24], [-8.24, 4.12, 7.1], [-8.24, 4.12, 10.03], [-6.18, 6.18, 10.06], [-6.2, 6.15, 12.94], [-8.24, 8.25, 12.91], [-8.17, 3.98, 15.68], [-6.33, 6.22, 16.17], [-6.18, 10.3, 7.24], [-8.24, 8.24, 7.1], [-8.24, 8.24, 10.03], [-6.18, 10.3, 10.06], [-6.16, 10.26, 12.95], [-12.34, 4.1, 13.0], [-8.34, 8.34, 15.72], [-6.05, 10.17, 15.91], [-2.06, 6.18, 7.24], [-4.12, 4.12, 7.1], [-4.12, 4.12, 10.03], [-2.06, 6.18, 10.06], [-2.06, 6.12, 12.94], [-4.11, 8.19, 12.95], [-4.43, 4.05, 15.86], [-2.01, 6.02, 15.86], [-6.18, 2.06, 7.24], [-4.12, 8.24, 7.1], [-4.12, 8.24, 10.03], [-6.18, 2.06, 10.06], [-6.17, 2.02, 12.87], [-8.22, 4.08, 12.9], [-4.13, 7.97, 15.76], [-6.15, 1.62, 16.66], [-14.42, 6.18, 7.24], [-0.0, 0.0, 7.1], [-0.0, 0.0, 10.03], [-14.42, 6.18, 10.06], [-14.39, 6.14, 12.95], [0.02, 4.07, 12.94], [-0.24, 0.05, 15.8], [-14.38, 6.08, 16.03], [2.06, 6.18, 7.24], [-0.0, 4.12, 7.1], [-0.0, 4.12, 10.03], [2.06, 6.18, 10.06], [2.09, 6.17, 12.92], [-0.01, 8.22, 12.89], [0.06, 4.05, 15.76], [2.15, 6.1, 15.85], [-2.06, 2.06, 7.24], [-0.0, 8.24, 7.1], [-0.0, 8.24, 10.03], [-2.06, 2.06, 10.06], [-2.08, 2.06, 12.94], [-4.15, 4.08, 12.97], [0.13, 8.07, 15.66], [-2.19, 2.21, 16.14], [-8.39, 2.6, 28.77], [0.04, 3.05, 27.95], [-10.88, 5.84, 27.87], [-8.16, 11.23, 27.81], [-15.79, 5.07, 28.0], [-14.43, 7.78, 27.95], [-13.83, 5.69, 27.54], [-12.42, 8.37, 27.66], [-11.07, 11.16, 27.69], [-12.14, 4.75, 26.62], [-10.46, 3.74, 25.72], [-14.57, 7.83, 25.66], [-15.92, 5.11, 25.67], [-12.58, 8.5, 25.51], [-11.21, 11.23, 25.51], [-7.83, 2.26, 25.32], [-13.37, 3.64, 25.31], [-11.98, 6.39, 25.3], [0.65, 2.68, 24.32], [-14.19, 5.85, 23.34], [-11.44, 11.34, 23.35], [-12.82, 8.61, 23.34], [-13.57, 3.74, 23.15], [-12.19, 6.5, 23.15], [-11.58, 4.41, 22.99], [-10.2, 7.16, 22.95], [-8.84, 9.86, 22.98], [-9.96, 3.45, 22.03], [-8.3, 2.51, 21.07], [-12.46, 6.64, 21.02], [-13.85, 3.87, 21.01], [-10.45, 7.29, 20.81], [-9.08, 9.98, 20.82], [-15.3, 6.5, 20.61], [-7.08, 10.63, 20.69], [-9.78, 5.17, 20.74], [-13.69, 5.56, 19.62], [-11.95, 4.61, 18.93], [-9.24, 10.15, 18.71], [-10.73, 7.28, 18.67], [-7.29, 10.8, 18.55], [-10.03, 5.24, 18.64], [-9.41, 3.23, 18.49], [-14.81, 4.37, 18.27], [-13.72, 7.25, 18.32], [-1.53, 3.97, 28.77], [-9.57, 8.54, 27.95], [-4.02, 7.21, 27.87], [-5.41, 4.37, 27.81], [-8.93, 6.44, 28.0], [-7.57, 9.15, 27.95], [-6.97, 7.06, 27.54], [-5.56, 9.74, 27.66], [-8.33, 4.29, 27.69], [-5.28, 6.12, 26.62], [-3.6, 5.11, 25.72], [-7.7, 9.21, 25.66], [-9.06, 6.49, 25.67], [-5.72, 9.87, 25.51], [-8.47, 4.36, 25.51], [-0.97, 3.63, 25.32], [-6.5, 5.01, 25.31], [-5.12, 7.76, 25.3], [-8.96, 8.17, 24.32], [-7.33, 7.22, 23.34], [-8.7, 4.47, 23.35], [-5.95, 9.98, 23.34], [-6.7, 5.13, 23.12], [-5.33, 7.87, 23.13], [-4.71, 5.77, 22.96], [-3.34, 8.5, 22.96], [-6.07, 3.02, 22.98], [-3.1, 4.83, 21.98], [-1.47, 3.85, 21.06], [-5.59, 8.02, 20.98], [-6.96, 5.27, 20.95], [-3.56, 8.66, 20.84], [-6.31, 3.15, 20.81], [-8.44, 7.89, 20.56], [-4.31, 3.82, 20.55], [-2.94, 6.53, 20.63], [-6.8, 6.99, 19.52], [-5.13, 6.0, 18.7], [-6.54, 3.29, 18.7], [-3.72, 8.85, 18.74], [-4.48, 3.93, 18.32], [-3.2, 6.67, 18.51], [-2.45, 4.56, 18.23], [-8.17, 6.04, 18.21], [-6.57, 8.78, 18.3], [-11.14, 9.46, 28.77], [-2.71, 9.91, 27.95], [-1.28, 0.35, 27.87], [1.45, 5.74, 27.81], [-2.06, 7.82, 28.0], [-4.82, 2.29, 27.95], [-0.1, 8.43, 27.54], [-2.81, 2.87, 27.66], [-1.46, 5.67, 27.69], [1.58, 7.49, 26.62], [-13.21, 10.6, 25.72], [-4.96, 2.34, 25.66], [-2.2, 7.86, 25.67], [-2.97, 3.01, 25.51], [-1.6, 5.74, 25.51], [-10.58, 9.12, 25.32], [0.36, 6.39, 25.31], [-2.38, 0.9, 25.3], [-2.1, 9.55, 24.32], [-0.46, 8.59, 23.34], [-1.83, 5.85, 23.35], [-3.21, 3.12, 23.34], [0.17, 6.49, 23.16], [-2.58, 1.01, 23.13], [2.16, 7.16, 22.97], [-0.57, 1.63, 22.95], [0.77, 4.38, 23.0], [-12.69, 10.33, 21.98], [-11.07, 9.36, 21.03], [-2.81, 1.12, 20.98], [-0.06, 6.67, 21.03], [-0.82, 1.78, 20.8], [0.54, 4.49, 20.89], [-1.54, 9.3, 20.65], [2.54, 5.14, 20.68], [3.89, 7.88, 20.56], [0.08, 8.31, 19.6], [1.74, 7.32, 18.63], [0.27, 4.77, 18.87], [-1.04, 1.89, 18.64], [2.27, 5.19, 18.59], [3.74, 8.02, 18.28], [-12.24, 9.97, 18.33], [-1.23, 7.23, 18.33], [-3.85, 1.83, 18.34]], "largest_force_eV_per_A": 0.069}, "notes_on_the_results": {"warnings": ["TbAs has few states at its Fermi level, which its faces, strain or doping can therefore move, and it's calculated without spin–orbit coupling. On this k-mesh its slab shows a gap of 0.17 eV, within which that level is unsure, and the standard errors allow half of it."]}, "run_times": ["structure search with the learned potential PET-MAD and D3 (207 atoms): 296 s on 16 vCPUs (AMD EPYC).", "r²SCAN+rVV10 relaxation of a slab in our DFT code, 5 runs (72 to 207 atoms): 80 to 2,127 s each on 16 vCPUs (Intel Xeon).", "r²SCAN+rVV10 single point of a slab in our DFT code, 5 runs (72 to 207 atoms): 89 to 694 s each on 16 vCPUs (Intel Xeon)."]}